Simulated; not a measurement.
{"formula": "Na2ThGeS4", "space_group": "P2/m", "property": "electric field gradients and quadrupole couplings", "method": {"name": "r²SCAN", "program": "dft", "known_error": "In our tests on 74 crystals, 83 quadrupole couplings of various elements lay typically 10% from the measured ones, and within 25% four times in five, though small ones can be far off."}, "notes": ["The gradients are for atoms at rest. Vzz is the tensor's principal value of largest size. A coupling is the size of eQVzz/h, for the isotope's tabulated quadrupole moment Q (Stone, IAEA, INDC(NDS)-0833, 2021). A site's number counts its element's sites in the structure's order.", "Spin–orbit coupling is left out, which can move the gradients at and beside Th. In our tests it moved some heavy elements' by next to nothing, and Bi's in Bi₂Se₃ by over half.", "We haven't compared a gradient at Th with measurement, so the known error doesn't cover it.", "The remaining notes are on the crystal's structure and ground state.", "The gap in r²SCAN is typically 20 to 30% too narrow, by our tests."], "caution": "Some of these results are doubtful; see the notes after them.", "values": {"sites": {"Na1": {"Vzz_1e21_V_per_m2": -0.152, "asymmetry": 0.69, "Vzz_axis": "at 61° to its shortest bond (to S)", "isotope": "23Na", "quadrupole_coupling_size_MHz": 0.382, "highest_NQR_line_MHz": 0.206}, "Na2": {"Vzz_1e21_V_per_m2": -0.27, "asymmetry": 0.08, "Vzz_axis": "towards a neighbouring S", "isotope": "23Na", "quadrupole_coupling_size_MHz": 0.69, "highest_NQR_line_MHz": 0.345}, "Th": {"Vzz_1e21_V_per_m2": 17.0, "asymmetry": 0.86, "isotope": "229Th", "quadrupole_coupling_size_MHz": 1281, "highest_NQR_line_MHz": 347}, "Ge": {"Vzz_1e21_V_per_m2": 1.58, "asymmetry": 0.27, "isotope": "73Ge", "quadrupole_coupling_size_MHz": 7.46, "highest_NQR_line_MHz": 1.24}, "S1": {"Vzz_1e21_V_per_m2": 3.87, "asymmetry": 0.12, "isotope": "33S", "quadrupole_coupling_size_MHz": 6.49, "highest_NQR_line_MHz": 3.25}, "S2": {"Vzz_1e21_V_per_m2": -5.61, "asymmetry": 0.23, "isotope": "33S", "quadrupole_coupling_size_MHz": 9.41, "highest_NQR_line_MHz": 4.74}}}, "structure": {"cell": {"a": 6.968, "b": 4.078, "c": 6.951, "beta": 109.14}, "sites": [["Na", "1a", 0, 0, 0], ["Na", "1e", 0.5, 0.5, 0], ["Th", "1f", 0, 0.5, 0.5], ["Ge", "1g", 0.5, 0, 0.5], ["S", "2m", 0.2456, 0, 0.7314], ["S", "2n", 0.2574, 0.5, 0.2737]], "relaxed_in": "r²SCAN", "starting_structure": "a calculated one from the Alexandria database"}, "ground_state": {"method": "r²SCAN", "program": "dft", "energy_above_hull_meV_per_atom": 94, "magnetic_order": "none"}, "notes_on_the_results": {"notes": ["Where the asymmetry is near 1, Vzz's sign and axis say little."]}, "run_times": {"this_property": ["r²SCAN single point with electric field gradients (8 atoms, 224 k-points): 33 s on 4 vCPUs (Intel Xeon)."]}}